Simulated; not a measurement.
{"material": "P6₄22 TaSi₂(0001) on P6₃/mmc Ta₂GaC(0001)", "family": "joints between two conductors", "design": {"substrate": "Ta2GaC", "film": "TaSi2", "fit": 1}, "method": "One abrupt interface between two stoichiometric slabs in vacuum, at 0 K, with the film strained to the substrate. Indices are on the axes of each space group's standard setting. Each crystal was relaxed beforehand in r²SCAN+rVV10 in VASP. The learned potential PET-MAD ranked its faces and endings, and with D3 chose the arrangement, and but for magnetic metals and some other magnets set the film's thinning and inner displacements and each slab's far face, which DFT holds as they are. r²SCAN+rVV10 in our DFT code (PAW, 480 eV, dipole correction) relaxed up to 6 Å on each side of the interface, and the same atoms of each slab alone, for up to three pairs of endings. The values are those of the pair with the highest work of separation less the cost of its two cuts, which is the potential's less what the bare slabs gain in DFT.", "check_against_measurements": {"summary": "The works were compared with published values for 30 pairs. The 6 pairs of solid elements, whose values rest on estimated surface energies, were 0.27 J/m² off (root mean square), but the 24 of a metal on a carbide, nitride or boride, mostly measured as liquid drops and then raised by 28% (the median by which the solid metals' calculated surface energies exceed their liquids' measured surface tensions), were 1.3 J/m² too high on average, and their differences hardly beat predicting none (1.15 against 1.26 J/m²). The work functions of 41 faces, nearly all of elements, were 0.31 eV off, and 0.11 eV too low on average. Works between other compounds, and the distance, are unchecked. About a fifth of the library was added after this comparison: most of its magnets, ordered alloys and semimetals, every crystal of over 24 atoms, and those with Pr, Nd or a noble gas.", "properties": {"work of separation": {"bar": "missed, with an error in a change of 1.18 J/m², against a bar of 0.45 and 1.44 for predicting no change", "least_change_taken_as_resolved": "1.45 J/m²"}, "contact potential": {"bar": "missed, with an error in a change of 0.41 eV, against a bar of 0.30 and 0.82 for predicting no change", "least_change_taken_as_resolved": "0.45 eV"}}}, "warnings": ["Nothing tests how far the two crystals would react in time, or whether this interface could be grown. Other faces, endings or oxygen contents can give very different values."], "substrate": {"formula": "Ta2GaC", "space_group": "P6_3/mmc", "lattice_lengths_A": [3.097, 3.097, 13.534], "face": "(0001)", "cells_in_the_ending": 1, "outer_planes_before_relaxing": "Ta, C at 1.2 Å, Ta at 2.5 Å", "on_the_relaxed_bare_face": "each element's outermost atom lies at a depth of 0.0 Å for Ta, 1.2 Å for C and 4.6 Å for Ga", "bare_work_function_eV": 5.07}, "film": {"formula": "TaSi2", "space_group": "P6_422", "lattice_lengths_A": [4.767, 4.767, 6.553], "face": "(0001)", "cells_in_the_ending": 1, "outer_planes_before_relaxing": "TaSi₂, TaSi₂ at 2.2 Å", "on_the_relaxed_bare_face": "each element's outermost atom lies at a depth of 0.0 Å for Si and 0.2 Å for Ta", "note": "The lattice lengths are the unstrained crystal's, and the bare levels the strained film's.", "bare_work_function_eV": 4.3}, "fit": "3 cells of TaSi₂(0001) on 7 of Ta₂GaC(0001), with [01-10] along [5-4-10], in 58.1 Å² and 110 atoms; the film is strained by −0.8% and −0.8% in the plane and +0.5% along its normal", "values": {"work_of_separation_J_per_m2": 5.2, "shortest_distance_across_A": 2.53, "contact_potential_eV": -0.77}, "standard_errors": {}, "definitions": {"work_of_separation_J_per_m2": "The energy to part the interface into two relaxed slabs, with the film still strained.", "shortest_distance_across_A": "The shortest distance between an atom of the substrate and one of the film.", "contact_potential_eV": "The film's work function less the substrate's, on the bare faces that join."}, "search": ["the learned potential PET-MAD, with D3's dispersion, relaxed 32 placings of 2 pairs of endings, and has a work of separation of 5.41 J/m² for this one", "Ta₂GaC ends, before relaxing and in one cell of its face, in Ta, C at 1.2 Å, Ta at 2.5 Å", "TaSi₂ ends, before relaxing and in one cell of its face, in TaSi₂, TaSi₂ at 2.2 Å", "TaSi₂ is chiral, and the search may have laid it in either hand"], "other_endings": [], "bonding": "shortest distance across 2.53 Å (Si–Ta, the film's atom first); contacts within 1.17 times their covalent radii and 0.7 Å of both atoms' shortest: Si–Ta 22.4 per nm² at 2.53–3.00 Å, Ta–Ta 10.3 per nm² at 2.76–3.14 Å", "structure": {"cell_A": [[-1.548, 8.045, 0.0], [-6.193, -5.363, 0.0], [0.0, 0.0, 38.4]], "symbols": "Ga Ta C Ta Ga Ta C Ta Ga Ta C Ta Ga Ta C Ta Ga Ta C Ta Ga Ta C Ta Ga Ta C Ta Ga Ta C Ta Ga Ta C Ta Ga Ta C Ta Ga Ta C Ta Ga Ta C Ta Ga Ta C Ta Ga Ta C Ta Ta Si Si Ta Si Si Ta Si Si Ta Si Si Ta Si Si Ta Si Si Ta Si Si Ta Si Si Ta Si Si Ta Si Si Ta Si Si Ta Si Si Ta Si Si Ta Si Si Ta Si Si Ta Si Si Ta Si Si Ta Si Si", "substrate_atoms": 56, "positions_from_the_learned_potential_A": [[-4.64, -0.89, 6.85], [-3.1, -1.78, 8.98], [-4.64, -2.68, 10.21], [-4.64, -0.89, 11.47], [-3.1, -1.79, 13.62], [-4.61, -0.89, 15.76], [-4.66, -2.67, 16.99], [-3.1, -1.85, 18.33], [-6.19, 1.79, 6.85], [-4.64, 0.9, 8.98], [-6.19, 0.0, 10.21], [-6.19, 1.79, 11.47], [-4.64, 0.89, 13.62], [-6.2, 1.81, 15.76], [-6.19, 0.0, 16.91], [-4.66, 0.82, 18.24], [-3.09, 1.79, 6.85], [-1.55, 0.9, 8.98], [-3.09, 0.0, 10.21], [-3.1, 1.79, 11.47], [-1.55, 0.89, 13.62], [-3.09, 1.79, 15.79], [-3.08, -0.02, 17.05], [-1.54, 0.9, 18.32], [-4.64, 4.47, 6.85], [-3.1, 3.58, 8.98], [-4.64, 2.68, 10.21], [-4.64, 4.47, 11.47], [-3.1, 3.58, 13.62], [-4.64, 4.48, 15.78], [-4.64, 2.66, 17.0], [-3.15, 3.61, 18.31], [-6.19, -3.58, 6.85], [-6.19, 3.58, 8.98], [-6.19, -5.36, 10.21], [-6.19, -3.57, 11.47], [-6.19, 3.58, 13.62], [-6.21, -3.58, 15.77], [-6.19, -5.34, 17.02], [-6.16, 3.61, 18.24], [-1.55, 4.47, 6.85], [-6.19, -1.78, 8.98], [-1.55, 2.68, 10.21], [-1.55, 4.47, 11.47], [-6.19, -1.79, 13.62], [-1.57, 4.46, 15.76], [-1.58, 2.68, 17.03], [-6.26, -1.75, 18.2], [-1.55, -0.89, 6.85], [-1.55, 6.26, 8.98], [-3.09, 5.37, 10.21], [-1.55, -0.89, 11.47], [-1.55, 6.26, 13.62], [-1.56, -0.88, 15.79], [-3.09, 5.38, 17.01], [-1.47, 6.28, 18.22], [-0.26, 0.44, 31.45], [-4.41, -3.09, 31.55], [-2.3, -1.38, 31.55], [-2.58, -0.0, 29.34], [-1.49, 7.13, 29.34], [-0.58, 1.81, 29.34], [-2.58, 6.25, 27.17], [-6.7, 2.62, 27.17], [-1.55, 0.95, 27.17], [-0.27, 0.44, 24.99], [-4.35, -3.1, 24.97], [-2.37, -1.41, 25.0], [-2.62, -0.01, 22.88], [-1.52, 7.12, 22.82], [-0.56, 1.83, 22.87], [-2.68, 6.28, 20.67], [-6.78, 2.54, 20.5], [-1.51, 0.89, 20.87], [-3.36, 4.02, 31.45], [-1.31, 5.85, 31.55], [-5.4, 2.19, 31.55], [-5.68, 3.57, 29.34], [-3.04, 2.66, 29.34], [-3.67, 5.39, 29.34], [-4.13, 1.78, 27.17], [-2.06, 3.52, 27.17], [-4.65, 4.52, 27.17], [-3.35, 4.03, 24.98], [-1.24, 5.85, 24.98], [-5.46, 2.2, 24.96], [-5.68, 3.57, 22.74], [-3.02, 2.68, 22.82], [-3.68, 5.37, 22.81], [-4.07, 1.87, 20.69], [-1.88, 3.51, 20.52], [-4.63, 4.45, 20.45], [-4.91, -0.45, 31.45], [-2.86, 1.38, 31.55], [-0.76, 3.09, 31.55], [-1.03, 4.47, 29.34], [-4.58, -1.81, 29.34], [-5.22, 0.92, 29.34], [-5.68, -2.69, 27.17], [-3.61, -0.95, 27.17], [-6.2, 0.06, 27.17], [-4.9, -0.45, 24.98], [-2.8, 1.4, 25.0], [-0.82, 3.11, 25.0], [-1.02, 4.48, 22.77], [-4.58, -1.8, 22.79], [-5.24, 0.93, 22.79], [-5.61, -2.81, 20.66], [-3.7, -0.76, 20.58], [-6.22, -0.04, 20.4]], "relaxed_positions_A": [[-4.64, -0.89, 6.85], [-3.1, -1.78, 8.98], [-4.64, -2.68, 10.21], [-4.64, -0.89, 11.47], [-3.1, -1.79, 13.62], [-4.62, -0.91, 15.76], [-4.66, -2.66, 17.0], [-3.11, -1.83, 18.32], [-6.19, 1.79, 6.85], [-4.64, 0.9, 8.98], [-6.19, 0.0, 10.21], [-6.19, 1.79, 11.47], [-4.64, 0.89, 13.62], [-6.19, 1.8, 15.75], [-6.19, 0.01, 16.91], [-4.66, 0.84, 18.21], [-3.09, 1.79, 6.85], [-1.55, 0.9, 8.98], [-3.09, 0.0, 10.21], [-3.1, 1.79, 11.47], [-1.55, 0.89, 13.62], [-3.09, 1.79, 15.79], [-3.09, -0.01, 17.04], [-1.56, 0.89, 18.31], [-4.64, 4.47, 6.85], [-3.1, 3.58, 8.98], [-4.64, 2.68, 10.21], [-4.64, 4.47, 11.47], [-3.1, 3.58, 13.62], [-4.64, 4.47, 15.77], [-4.64, 2.65, 17.01], [-3.14, 3.61, 18.28], [-6.19, -3.58, 6.85], [-6.19, 3.58, 8.98], [-6.19, -5.36, 10.21], [-6.19, -3.57, 11.47], [-6.19, 3.58, 13.62], [-6.2, -3.58, 15.79], [-6.2, -5.34, 17.02], [-6.15, 3.6, 18.22], [-1.55, 4.47, 6.85], [-6.19, -1.78, 8.98], [-1.55, 2.68, 10.21], [-1.55, 4.47, 11.47], [-6.19, -1.79, 13.62], [-1.56, 4.45, 15.77], [-1.56, 2.67, 17.04], [-6.23, -1.73, 18.2], [-1.55, -0.89, 6.85], [-1.55, 6.26, 8.98], [-3.09, 5.37, 10.21], [-1.55, -0.89, 11.47], [-1.55, 6.26, 13.62], [-1.55, -0.89, 15.8], [-3.08, 5.38, 17.02], [-1.49, 6.28, 18.2], [-0.24, 0.47, 31.51], [-4.39, -3.07, 31.61], [-2.29, -1.36, 31.61], [-2.56, 0.02, 29.4], [-1.47, 7.15, 29.4], [-0.56, 1.83, 29.4], [-2.57, 6.28, 27.23], [-6.69, 2.64, 27.23], [-1.54, 0.97, 27.23], [-0.24, 0.46, 25.02], [-4.34, -3.07, 25.0], [-2.35, -1.38, 25.03], [-2.58, 0.0, 22.88], [-1.47, 7.14, 22.83], [-0.55, 1.86, 22.88], [-2.67, 6.31, 20.69], [-6.76, 2.57, 20.53], [-1.5, 0.94, 20.84], [-3.34, 4.04, 31.51], [-1.29, 5.87, 31.61], [-5.38, 2.21, 31.61], [-5.66, 3.6, 29.4], [-3.02, 2.68, 29.4], [-3.66, 5.41, 29.4], [-4.11, 1.81, 27.23], [-2.04, 3.54, 27.23], [-4.63, 4.55, 27.23], [-3.34, 4.04, 25.02], [-1.24, 5.87, 25.01], [-5.43, 2.21, 25.0], [-5.65, 3.59, 22.78], [-2.98, 2.69, 22.82], [-3.67, 5.4, 22.83], [-4.06, 1.89, 20.69], [-1.89, 3.54, 20.54], [-4.63, 4.47, 20.44], [-4.89, -0.43, 31.51], [-2.84, 1.4, 31.61], [-0.74, 3.11, 31.61], [-1.01, 4.49, 29.4], [-4.57, -1.79, 29.4], [-5.2, 0.94, 29.4], [-5.66, -2.66, 27.23], [-3.59, -0.93, 27.23], [-6.18, 0.08, 27.23], [-4.88, -0.43, 25.02], [-2.79, 1.42, 25.03], [-0.79, 3.12, 25.03], [-1.02, 4.5, 22.8], [-4.55, -1.79, 22.8], [-5.24, 0.94, 22.8], [-5.61, -2.78, 20.68], [-3.7, -0.72, 20.58], [-6.21, 0.0, 20.42]], "largest_force_eV_per_A": 0.037}, "run_times": ["structure search with the learned potential PET-MAD and D3 (110 atoms): 185 s on 16 vCPUs (AMD EPYC).", "r²SCAN+rVV10 relaxation of a slab in our DFT code, 3 runs (54 to 110 atoms): 50 to 214 s each on 16 vCPUs (AMD EPYC, Intel Xeon).", "r²SCAN+rVV10 single point of a slab in our DFT code, 3 runs (54 to 110 atoms): 107 to 342 s each on 16 vCPUs (Intel Xeon)."]}